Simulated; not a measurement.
{"formula": "Cu2FeAlO4", "space_group": "P-3m1", "property": "relaxed structure and formation energy", "method": {"name": "r²SCAN+U (U = 2.5 eV on Fe)", "program": "dft", "known_error": "On oxides and halides with a U in our tests, it missed measured formation enthalpies by 0.03 eV per atom and volumes by 1% on average. Its competing phases and elements may have used any of our builds. Put on one zero, their energies agreed within 0.13 meV per atom in nine of ten, but about one magnetic run in fifty ended in another state."}, "notes": ["A learned potential took the relaxation's first steps, and DFT finished it. No distortion of lower symmetry was looked for, except any that an order of spins or orbitals brings, so the crystal may be unstable against one.", "The hull is built from a list of measured and predicted phases of these elements, in the same method. Most of those were relaxed by a learned potential and then loosely by DFT, which in a few left the potential's cell as it was.", "The energies of the metals with a U, and of O₂, F₂ and Cl₂, each have a shift that is fitted to measured formation enthalpies.", "A label such as O1 counts that element's sites, in the structure's order.", "The formation energy is relative to fcc Cu, Fe's fitted energy, fcc Al and O₂'s fitted energy.", "Our list of phases has no other structure of this formula, so none was compared.", "r²SCAN binds monovalent Cu in oxides too weakly against divalent Cu and the metal, by about 0.1 eV for each Cu atom in our test against measurement. So it makes Cu₂O unstable against CuO and Cu, though the real one is stable.", "Its gap is called direct or indirect in the zone of the magnetic cell, which is 4 times as large as the crystal's primitive cell and folds its bands.", "In our tests on oxides, the gap in r²SCAN with a U missed measured ones by 0.5 eV on average, and was about as often too wide as too narrow.", "r²SCAN+U can choose the wrong magnetic order, or give one to a crystal that really has none."], "caution": "Some of these results are doubtful; see the notes after them.", "values": {"formation_energy_eV_per_atom": -1.791, "energy_above_hull_meV_per_atom": 28, "band_gap_eV": 0.93, "gap_is_direct": false, "least_direct_gap_eV": 1.02, "density_g_per_cm3": 5.35, "volume_Å3_per_atom": 10.62, "magnetic_order": "antiferromagnetic", "kind_of_order_is_decided_in_this_method": true, "net_moment_μB_per_formula_unit": 0.0, "dimensions_of_bonding": 3, "is_polar": false, "nearest_neighbours_Å": {"Cu–O": 1.83, "Al–O": 1.94, "Fe–O": 2.01}, "neighbours": {"Cu": "2 O at 1.83 and 1.86 Å (180° apart) and 6 Cu at 2.93 Å", "Fe": "6 O at 2.01 Å [FeO₆ octahedron, angles 86 to 94°]", "Al": "6 O at 1.94 Å [AlO₆ octahedron, angles 82 to 98°]", "O1": "1 Cu at 1.83 Å and 3 Fe at 2.01 Å", "O2": "1 Cu at 1.86 Å and 3 Al at 1.94 Å"}, "shortest_distances_of_other_pairs_Å": {"Fe–Fe": 2.93, "Al–Al": 2.93, "Cu–Al": 3.27, "Cu–Fe": 3.36}, "lowest_mixture_of_other_formulas": [{"formula": "CuAlO2", "space_group": "P6_3/mmc", "share_of_atoms": 0.5, "formation_energy_eV_per_atom": -2.362, "structure_is_from": "the Materials Project"}, {"formula": "Fe2O3", "space_group": "R-3c", "share_of_atoms": 0.312, "formation_energy_eV_per_atom": -1.703, "structure_is_from": "the Materials Project"}, {"formula": "CuO", "space_group": "C2/c", "share_of_atoms": 0.125, "formation_energy_eV_per_atom": -0.845, "structure_is_from": "the Materials Project"}, {"formula": "Cu", "share_of_atoms": 0.062}], "energy_above_that_mixture_meV_per_atom": 28}, "structure": {"cell": {"a": 2.933, "c": 11.41}, "sites": [["Cu", "2d", "1/3", "2/3", 0.2546], ["Fe", "1a", 0, 0, 0], ["Al", "1b", 0, 0, 0.5], ["O", "2d", "1/3", "2/3", 0.0943], ["O", "2d", "1/3", "2/3", 0.4176]], "relaxed_in": "r²SCAN+U (U = 2.5 eV on Fe)", "before_relaxation": {"source": "a calculated one from the Open Quantum Materials Database", "space_group": "P-3m1", "cell": {"a": 2.932, "c": 11.419}, "sites": [["Cu", "2d", "1/3", "2/3", 0.2543], ["Fe", "1a", 0, 0, 0], ["Al", "1b", 0, 0, 0.5], ["O", "2d", "1/3", "2/3", 0.0943], ["O", "2d", "1/3", "2/3", 0.4168]]}}, "notes_on_the_results": {"notes": ["Through its 6 O, Fe shares edges with 6 Fe. Through its 6 O, Al shares edges with 6 Al. That count leaves out Cu.", "A non-collinear magnetic order, of which none was calculated, is likely to be lower.", "Occupations of the d shells' natural orbitals, out of 1 for each spin, with U = 2.5 eV on Fe: Fe, majority 1.00 × 3, 0.99 × 2 and minority 0.28, 0.27, 0.10 × 2, 0.07."]}, "run_times": {"relaxation_and_ground_state": ["The learned potential PET-OMat, first guess at the structure, which DFT may not use (8 atoms): 10 s on 4 vCPUs (AMD EPYC).", "r²SCAN+U single point, 15 runs (spin-polarised): from 7 s (8 atoms, 128 k-points) to 21 s (8 atoms, 784 k-points) on 4 vCPUs (AMD EPYC), summing to 2.9 min.", "r²SCAN+U single point, 8 runs (spin-polarised): from 11 s (16 atoms, 150 k-points, light settings) to 47 s (32 atoms, 192 k-points) on 16 vCPUs (AMD EPYC), summing to 3.0 min.", "r²SCAN+U relaxation (8 atoms, 128 k-points, spin-polarised, 7 steps): 18 s on 4 vCPUs (AMD EPYC).", "r²SCAN+U relaxation, 3 runs (spin-polarised): from 8 s (8 atoms, 300 k-points, 2 steps) to 24 s (32 atoms, 60 k-points, 4 steps) on 16 vCPUs (AMD EPYC), summing to 43 s.", "r²SCAN+U search for the lowest filling of the orbitals (8 atoms, 36 k-points, spin-polarised, light settings): 6 s on 4 vCPUs (AMD EPYC).", "r²SCAN+U single point (8 atoms, 225 k-points, light settings): 6 s on 4 vCPUs (AMD EPYC).", "r²SCAN+U single point with band energies, 3 runs (32 atoms, 192 k-points, spin-polarised): from 45 s (bands at 15 k-points) to 77 s (bands at 121 k-points) on 16 vCPUs (AMD EPYC), summing to 2.9 min.", "Together these used 2.0 vCPU-hours."]}}